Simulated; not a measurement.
{"material": "Ag(111) on C-ended Ti₃AlC(001) (antiperovskite structure)", "family": "metal films on conducting carbides and nitrides", "design": {"metal": "Ag(111)", "substrate": "Ti3AlC(001):C"}, "interface": "Ag(111) on C-ended Ti₃AlC(001) (antiperovskite structure)", "metal_structure": "fcc", "model": "A clean film on a clean face, at 0 K. It is strained to a common cell with at least six of its atoms to a layer, and never to a smaller one or a multiple of that, even where the two lattices match, so it usually meets the face at many different sites. The work of adhesion is the work to part them, or twice the metal's surface energy if that is less. The contact angle follows from it by the Young–Dupré equation.", "method": "r²SCAN+rVV10 with PAW at 450 eV, in the DFT code. The learned potential PET-MAD searched for the face's reconstruction and the film's placing, and DFT relaxed the lowest that it found, with the ceramic's lower half held and the film's outer layers rigid. There is no dipole correction. Each material's crystal and surface energy, and an insulator's band edges, were calculated once beforehand, and aren't among this design's timed runs.", "check_against_measurements": {"summary": "The work of adhesion was compared with published wetting, mostly read at second hand (Samsonov 1980, Xiao 1996, Nicholas 1998, Frage 2002, and others). Nearly all is of liquid drops, whose works were divided by 0.78, the median ratio of the liquids' measured tensions to the calculated surface energies. Only six pairs on these crystals were scored, too few for a verdict. Changes between Ag, Cu, Co and Ni on TiN were 0.89 J/m² off, against 1.68 for predicting none. The one change of substrate was 2.7 J/m² off, against a single doubtful angle for Co on ZrN, so the least change is supported only for a change of metal. On TiN and TiC, Ag, Cu, Co and Sn came out 0.5 to 1.2 J/m² too high. Pairs that reacted in the laboratory or were disputed were left out, though some are allowed here, such as Co on TiC. The angle was not scored, and the height is unchecked. Those six are all on the rock salt structure. Two that were found later, Cu on Mo₂C and Ag on Ti₂SnC, were missed by 0.1 and 0.2 J/m². The second was calculated to wet fully, so its value is just twice silver's surface energy. The other structures are unchecked, as are films of Sb, Bi and compounds.", "properties": {"work of adhesion": {"bar": "missed, with an error in a change of 1.30 J/m² where at most 0.45 was allowed, on 4 independent changes where 8 were needed", "least_change_taken_as_resolved": "1.5 J/m²"}}}, "warnings": ["This face's ending names its highest atoms, or an ionic crystal's highest cation, which needn't make up its whole outer plane."], "work_of_adhesion_J_per_m2": 2.03, "work_to_part_J_per_m2": 2.03, "work_to_part_before_sides_relax_J_per_m2": 2.37, "work_to_part_by_PET_MAD_J_per_m2": 1.68, "given_back_as_sides_relax_J_per_m2": {"film": 0.09, "ceramic": 0.25}, "contact_angle_degrees": 50, "metal_surface_energy_J_per_m2": 1.24, "ceramic_surface_energy_mean_of_both_faces_J_per_m2": 2.25, "first_layer_above_highest_ceramic_atom_angstrom": 2.25, "first_layer_to_nearest_ceramic_atom": {"Ag–Ti": {"least_angstrom": 2.69, "mean_angstrom": 2.81, "film_atoms": 12, "film_atoms_near_the_least": 12, "near_means_within_angstrom": 0.35}, "Ag–Al": {"least_angstrom": 4.4, "mean_angstrom": 4.81, "film_atoms": 12, "film_atoms_near_the_least": 5, "near_means_within_angstrom": 0.35}, "Ag–C": {"least_angstrom": 2.29, "mean_angstrom": 2.88, "film_atoms": 12, "film_atoms_near_the_least": 4, "near_means_within_angstrom": 0.35}}, "in_the_top_angstrom_of_a_cell_of_the_bare_face": "1 C and 2 Ti", "area_angstrom2": 86.5, "film_principal_strains": [0.0209, -0.0177], "angle_as_laid_between_film_shortest_in_plane_bond_and_face_shortest_repeat_degrees": 14.0, "k_mesh": [5, 2, 1], "crystals": ["Ti₃AlC is indexed in Pm-3m, with a = 4.160 Å, as DFT relaxed it. It started from the Materials Project's entry mp-3271, which PET-MAD relaxed first."], "structure_relaxed_by_PET_MAD": {"cell_angstrom": [[4.16, 4.16, 0.0], [-8.321, 12.481, 0.0], [0.0, 0.0, 26.856]], "elements": ["Ti", "Ti", "Ti", "Ti", "Ti", "Al", "Al", "Al", "Al", "Al", "Ti", "Ti", "Ti", "Ti", "Ti", "Ti", "Ti", "Ti", "Ti", "Ti", "C", "C", "C", "C", "C", "Ti", "Ti", "Ti", "Ti", "Ti", "Al", "Al", "Al", "Al", "Al", "Ti", "Ti", "Ti", "Ti", "Ti", "Ti", "Ti", "Ti", "Ti", "Ti", "C", "C", "C", "C", "C", "Ag", "Ag", "Ag", "Ag", "Ag", "Ag", "Ag", "Ag", "Ag", "Ag", "Ag", "Ag", "Ag", "Ag", "Ag", "Ag", "Ag", "Ag", "Ag", "Ag", "Ag", "Ag", "Ag", "Ag", "Ag", "Ag", "Ag", "Ag", "Ag", "Ag", "Ag", "Ag", "Ag", "Ag", "Ag", "Ag", "Ag", "Ag", "Ag", "Ag", "Ag", "Ag", "Ag", "Ag", "Ag", "Ag", "Ag", "Ag"], "positions_angstrom": [[-2.081, 10.401, 5.5], [-6.241, 10.401, 5.5], [2.08, 2.08, 5.5], [2.08, 6.24, 5.5], [-2.081, 6.24, 5.5], [-4.16, 8.321, 5.611], [-4.16, 12.481, 5.611], [-0.0, 0.0, 5.611], [-0.0, 4.16, 5.611], [-0.0, 8.321, 5.611], [-2.08, 8.321, 7.549], [-2.08, 12.481, 7.549], [-6.241, 12.481, 7.549], [2.08, 4.16, 7.549], [-2.08, 4.16, 7.549], [-4.16, 10.401, 7.549], [-4.16, 14.561, 7.549], [0.0, 2.08, 7.549], [-0.0, 6.24, 7.549], [-4.16, 6.24, 7.549], [-2.08, 10.401, 7.549], [-6.241, 10.401, 7.549], [2.08, 2.08, 7.549], [2.08, 6.24, 7.549], [-2.08, 6.24, 7.549], [-2.073, 10.413, 9.608], [-6.255, 10.398, 9.615], [2.085, 2.09, 9.627], [2.092, 6.243, 9.626], [-2.084, 6.229, 9.614], [-4.155, 8.333, 9.681], [-4.17, 12.483, 9.689], [0.001, 0.01, 9.684], [0.006, 4.168, 9.687], [-0.004, 8.317, 9.691], [-2.054, 8.337, 11.664], [-2.003, 12.486, 11.739], [-6.389, 12.46, 11.709], [2.289, 4.186, 11.762], [-2.228, 4.164, 11.752], [-4.146, 10.457, 11.672], [-4.162, 14.393, 11.765], [0.024, 2.283, 11.757], [-0.021, 6.115, 11.709], [-0.001, 10.452, 11.731], [-2.081, 10.409, 11.731], [-6.241, 10.404, 11.747], [-6.235, 14.569, 11.775], [2.083, 6.249, 11.772], [-2.083, 6.25, 11.746], [-1.278, 14.776, 14.194], [-0.354, 12.103, 14.1], [-8.095, 21.55, 14.171], [-5.203, 20.98, 14.264], [-4.66, 18.186, 14.371], [-3.963, 15.574, 14.277], [0.772, 16.84, 14.178], [1.7, 14.151, 14.132], [-6.0, 23.661, 14.188], [-3.149, 23.068, 14.285], [-2.596, 20.283, 14.377], [-1.872, 17.628, 14.286], [-0.678, 16.336, 16.609], [0.029, 13.599, 16.548], [-7.629, 23.283, 16.549], [-4.844, 22.613, 16.622], [-4.157, 19.812, 16.693], [-3.428, 17.043, 16.677], [-2.756, 14.251, 16.597], [2.118, 15.675, 16.54], [-5.554, 25.372, 16.559], [-6.914, 20.532, 16.622], [-2.076, 21.896, 16.693], [-1.348, 19.122, 16.672], [-0.179, 17.931, 19.004], [0.514, 15.157, 19.004], [1.208, 12.384, 19.004], [-4.34, 24.171, 19.004], [-3.646, 21.398, 19.004], [-2.953, 18.624, 19.004], [-2.26, 15.85, 19.004], [-1.566, 13.077, 19.004], [-0.873, 10.303, 19.004], [-6.42, 22.091, 19.004], [-5.726, 19.318, 19.004], [-5.033, 16.544, 19.004], [-1.104, 14.695, 21.356], [-0.41, 11.921, 21.356], [-8.038, 21.629, 21.356], [-5.264, 20.935, 21.356], [-4.571, 18.162, 21.356], [-3.877, 15.388, 21.356], [0.976, 16.775, 21.356], [1.67, 14.001, 21.356], [-5.958, 23.709, 21.356], [-3.184, 23.016, 21.356], [-2.491, 20.242, 21.356], [-1.797, 17.468, 21.356]]}, "structure_relaxed_by_DFT": {"cell_angstrom": [[4.16, 4.16, 0.0], [-8.321, 12.481, 0.0], [0.0, 0.0, 26.856]], "elements": ["Ti", "Ti", "Ti", "Ti", "Ti", "Al", "Al", "Al", "Al", "Al", "Ti", "Ti", "Ti", "Ti", "Ti", "Ti", "Ti", "Ti", "Ti", "Ti", "C", "C", "C", "C", "C", "Ti", "Ti", "Ti", "Ti", "Ti", "Al", "Al", "Al", "Al", "Al", "Ti", "Ti", "Ti", "Ti", "Ti", "Ti", "Ti", "Ti", "Ti", "Ti", "C", "C", "C", "C", "C", "Ag", "Ag", "Ag", "Ag", "Ag", "Ag", "Ag", "Ag", "Ag", "Ag", "Ag", "Ag", "Ag", "Ag", "Ag", "Ag", "Ag", "Ag", "Ag", "Ag", "Ag", "Ag", "Ag", "Ag", "Ag", "Ag", "Ag", "Ag", "Ag", "Ag", "Ag", "Ag", "Ag", "Ag", "Ag", "Ag", "Ag", "Ag", "Ag", "Ag", "Ag", "Ag", "Ag", "Ag", "Ag", "Ag", "Ag", "Ag"], "positions_angstrom": [[-2.081, 10.401, 5.5], [-6.241, 10.401, 5.5], [2.08, 2.08, 5.5], [2.08, 6.24, 5.5], [-2.081, 6.24, 5.5], [-4.16, 8.321, 5.611], [-4.16, 12.481, 5.611], [-0.0, 0.0, 5.611], [-0.0, 4.16, 5.611], [-0.0, 8.321, 5.611], [-2.08, 8.321, 7.549], [-2.08, 12.481, 7.549], [-6.241, 12.481, 7.549], [2.08, 4.16, 7.549], [-2.08, 4.16, 7.549], [-4.16, 10.401, 7.549], [-4.16, 14.561, 7.549], [0.0, 2.08, 7.549], [0.0, 6.24, 7.549], [-4.16, 6.24, 7.549], [-2.08, 10.401, 7.549], [-6.241, 10.401, 7.549], [2.08, 2.08, 7.549], [2.08, 6.24, 7.549], [-2.08, 6.24, 7.549], [-2.066, 10.423, 9.606], [-6.274, 10.421, 9.616], [2.06, 2.113, 9.619], [2.118, 6.204, 9.622], [-2.072, 6.215, 9.615], [-4.138, 8.348, 9.607], [-4.167, 12.484, 9.614], [-0.006, -0.008, 9.594], [-0.013, 4.153, 9.595], [-0.007, 8.308, 9.612], [-2.026, 8.337, 11.56], [-1.976, 12.488, 11.564], [-6.557, 12.472, 11.722], [2.548, 4.2, 11.873], [-2.31, 4.156, 11.662], [-4.143, 10.502, 11.581], [-4.166, 14.282, 11.734], [0.046, 2.525, 11.853], [-0.01, 5.973, 11.677], [0.006, 10.472, 11.543], [-2.082, 10.404, 11.815], [-6.251, 10.437, 11.801], [-6.244, 14.599, 11.741], [2.127, 6.228, 11.759], [-2.049, 6.237, 11.821], [-1.332, 14.755, 14.049], [-0.352, 12.1, 13.971], [-8.143, 21.532, 14.032], [-5.199, 20.979, 14.145], [-4.608, 18.18, 14.314], [-3.974, 15.586, 14.172], [0.758, 16.782, 14.048], [1.682, 14.131, 14.028], [-6.012, 23.62, 14.04], [-3.092, 23.098, 14.141], [-2.613, 20.325, 14.316], [-1.835, 17.671, 14.178], [-0.67, 16.313, 16.455], [0.036, 13.594, 16.397], [-7.616, 23.278, 16.397], [-4.822, 22.623, 16.466], [-4.153, 19.809, 16.573], [-3.389, 17.032, 16.55], [-2.755, 14.234, 16.448], [2.13, 15.664, 16.399], [-5.551, 25.36, 16.415], [-6.898, 20.546, 16.47], [-2.064, 21.91, 16.565], [-1.332, 19.129, 16.539], [-0.167, 17.934, 18.819], [0.527, 15.16, 18.819], [1.22, 12.386, 18.819], [-4.327, 24.174, 18.819], [-3.634, 21.4, 18.819], [-2.94, 18.627, 18.819], [-2.247, 15.853, 18.819], [-1.554, 13.08, 18.819], [-0.86, 10.306, 18.819], [-6.407, 22.094, 18.819], [-5.714, 19.32, 18.819], [-5.02, 16.547, 18.819], [-1.091, 14.698, 21.172], [-0.398, 11.924, 21.172], [-8.025, 21.632, 21.172], [-5.252, 20.938, 21.172], [-4.558, 18.165, 21.172], [-3.865, 15.391, 21.172], [0.989, 16.778, 21.172], [1.682, 14.004, 21.172], [-5.945, 23.712, 21.172], [-3.171, 23.018, 21.172], [-2.478, 20.245, 21.172], [-1.785, 17.471, 21.172]]}, "run_times": ["search of a film's placings with PET-MAD (98 atoms): 37 s on 16 vCPUs (Intel Xeon).", "r²SCAN+rVV10 relaxation of a slab, 5 runs (48 to 98 atoms): 79 to 613 s each on 16 vCPUs (AMD EPYC, Intel Xeon)."]}